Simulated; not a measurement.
{"series": "H that takes the H off one passivated site (at H139, a dangling bond on Si, backed by three Si (a model of the Pb1 centre)) in a stack of SiO₂ on Si(001) (model 2), by that H", "what_changes": "that H", "about": "These values are gathered from the members' own records, and the series may have further members that aren't given here. A pair of members is compared in the methods that have both. The methods disagree on it if two put it in opposite orders, each by more than any stated margin, and it's otherwise too close to tell if one is within that margin. Signs are counted likewise. A percentage is null where the mean size is within the margin. Agreement between methods doesn't show that they're right.", "quantities": [{"quantity": "the barrier from the start, in eV", "methods_and_checks": ["Plane-wave PAW DFT, with waves that fade out about a cutoff of 510 eV and end at 561, the one k-point (¼, ¼, ¼) and 0.01 eV of Gaussian smearing. A learned potential proposed each route, and r²SCAN and HSE06 each relaxed its ends and its elastic band, unless a member's note says otherwise. The other hybrids are single points on HSE06's path, and the other functionals on r²SCAN's. Each member has its own lowest route, so the partner atoms can differ, as well as what the series changes. A route has a start and an end. Each is this route's own local minimum, with the reactants or the products side by side, and their lowest form can lie well under it. A site alone was relaxed once from the clean stack's structure, with no search for lower forms. Against 10 measured activation energies of H₂'s reaction with dangling bonds and of the H's loss, with zero-point terms, HSE06 was 0.35 eV off on average (16% of their size). That missed our marks, but beat predicting no change between like cases. The others' mean misses were: HISS 0.36 eV (17%), r²SCAN 0.39 eV (18%). At the Si and Ge of a channel, its barriers counted from H₂ in the gas were on average 0.33 eV too low (21%), and its energies to free an H atom 0.48 eV too high (18%). Some of the measured barriers count from H₂ dissolved in the oxide, which could move that first error by 0.1 eV (6%) either way. Those are all in Si, SiGe, SiC or SiO₂, and no other material's, passivant's or step's energy was checked. For SiO₂ on Si(001) (model 2), the HSE06 barrier for holes from Si into amorphous SiO₂, as a mean over its interfaces, is 0.73 eV (16%) under the median of 4 laboratories' measurements. For SiO₂ on Si(001) (model 2), the HSE06 barrier for electrons from the valence edge of Si into amorphous SiO₂, as a mean over its interfaces, is 0.51 eV (12%) under the median of 2 laboratories' measurements. "], "members": [{"member": "H in a bond of the channel, with the charge +1", "note": "The step is Si–H + H in a bond of the channel → bare Si + H₂, in a cell of charge +1. In HSE06 the program warned that an end may lie above its minimum, which would make the barrier from it too low.", "HSE06": 0.88, "HISS": 1.04, "r²SCAN": 0.87}, {"member": "H in a bond of the channel, with the charge −1", "note": "The step is Si–H + H in a bond of the channel → bare Si + H₂, in a cell of charge −1. In HSE06 and r²SCAN H259 starts on Si169 alone, and not midway in a bond.", "HSE06": 0.68, "HISS": 0.83, "r²SCAN": 0.62}, {"member": "a proton on an anion", "note": "The step is Si–H + H on an anion → bare Si + H₂, in a cell of charge +1. In HSE06 and r²SCAN the end's H₂ is stretched, so it is bound to the site and not free.", "HSE06": 0.63, "HISS": 0.72, "r²SCAN": 0.55}], "agreement": {"margin": 0.05, "all methods": {"on_each_member's_sign": {"agree": 3, "disagree": 0}, "on_each_pair's_order": {"agree": 2, "disagree": 0, "too_close_to_tell": 1}}, "HISS against HSE06": {"on_each_member's_sign": {"agree": 3, "disagree": 0}, "on_each_pair's_order": {"agree": 2, "disagree": 0, "too_close_to_tell": 1}, "mean_difference": 0.133, "mean_absolute_difference_as_percent_of_the_mean_size": 18.3, "mean_absolute_difference_in_changes_between_members_as_percent_of_their_mean_size": 28.0}, "r²SCAN against HSE06": {"on_each_member's_sign": {"agree": 3, "disagree": 0}, "on_each_pair's_order": {"agree": 2, "disagree": 0, "too_close_to_tell": 1}, "mean_difference": -0.05, "mean_absolute_difference_as_percent_of_the_mean_size": 6.8, "mean_absolute_difference_in_changes_between_members_as_percent_of_their_mean_size": 28.0}}}, {"quantity": "the reverse barrier, in eV", "methods_and_checks": ["Plane-wave PAW DFT, with waves that fade out about a cutoff of 510 eV and end at 561, the one k-point (¼, ¼, ¼) and 0.01 eV of Gaussian smearing. A learned potential proposed each route, and r²SCAN and HSE06 each relaxed its ends and its elastic band, unless a member's note says otherwise. The other hybrids are single points on HSE06's path, and the other functionals on r²SCAN's. Each member has its own lowest route, so the partner atoms can differ, as well as what the series changes. A route has a start and an end. Each is this route's own local minimum, with the reactants or the products side by side, and their lowest form can lie well under it. A site alone was relaxed once from the clean stack's structure, with no search for lower forms. Against 10 measured activation energies of H₂'s reaction with dangling bonds and of the H's loss, with zero-point terms, HSE06 was 0.35 eV off on average (16% of their size). That missed our marks, but beat predicting no change between like cases. The others' mean misses were: HISS 0.36 eV (17%), r²SCAN 0.39 eV (18%). At the Si and Ge of a channel, its barriers counted from H₂ in the gas were on average 0.33 eV too low (21%), and its energies to free an H atom 0.48 eV too high (18%). Some of the measured barriers count from H₂ dissolved in the oxide, which could move that first error by 0.1 eV (6%) either way. Those are all in Si, SiGe, SiC or SiO₂, and no other material's, passivant's or step's energy was checked. For SiO₂ on Si(001) (model 2), the HSE06 barrier for holes from Si into amorphous SiO₂, as a mean over its interfaces, is 0.73 eV (16%) under the median of 4 laboratories' measurements. For SiO₂ on Si(001) (model 2), the HSE06 barrier for electrons from the valence edge of Si into amorphous SiO₂, as a mean over its interfaces, is 0.51 eV (12%) under the median of 2 laboratories' measurements. "], "members": [{"member": "H in a bond of the channel, with the charge +1", "note": "The step is Si–H + H in a bond of the channel → bare Si + H₂, in a cell of charge +1. In HSE06 the program warned that an end may lie above its minimum, which would make the barrier from it too low.", "HSE06": 0.42, "HISS": 0.44, "r²SCAN": 0.51}, {"member": "H in a bond of the channel, with the charge −1", "note": "The step is Si–H + H in a bond of the channel → bare Si + H₂, in a cell of charge −1. In HSE06 and r²SCAN H259 starts on Si169 alone, and not midway in a bond.", "HSE06": 0.7, "HISS": 0.82, "r²SCAN": 0.66}, {"member": "a proton on an anion", "note": "The step is Si–H + H on an anion → bare Si + H₂, in a cell of charge +1. In HSE06 and r²SCAN the end's H₂ is stretched, so it is bound to the site and not free.", "HSE06": 0.36, "HISS": 0.42, "r²SCAN": 0.34}], "agreement": {"margin": 0.05, "all methods": {"on_each_member's_sign": {"agree": 3, "disagree": 0}, "on_each_pair's_order": {"agree": 2, "disagree": 0, "too_close_to_tell": 1}}, "HISS against HSE06": {"on_each_member's_sign": {"agree": 3, "disagree": 0}, "on_each_pair's_order": {"agree": 2, "disagree": 0, "too_close_to_tell": 1}, "mean_difference": 0.0667, "mean_absolute_difference_as_percent_of_the_mean_size": 13.5, "mean_absolute_difference_in_changes_between_members_as_percent_of_their_mean_size": 29.4}, "r²SCAN against HSE06": {"on_each_member's_sign": {"agree": 3, "disagree": 0}, "on_each_pair's_order": {"agree": 3, "disagree": 0}, "mean_difference": 0.01, "mean_absolute_difference_as_percent_of_the_mean_size": 10.1, "mean_absolute_difference_in_changes_between_members_as_percent_of_their_mean_size": 38.2}}}, {"quantity": "the reaction energy, in eV", "methods_and_checks": ["Plane-wave PAW DFT, with waves that fade out about a cutoff of 510 eV and end at 561, the one k-point (¼, ¼, ¼) and 0.01 eV of Gaussian smearing. A learned potential proposed each route, and r²SCAN and HSE06 each relaxed its ends and its elastic band, unless a member's note says otherwise. The other hybrids are single points on HSE06's path, and the other functionals on r²SCAN's. Each member has its own lowest route, so the partner atoms can differ, as well as what the series changes. A route has a start and an end. Each is this route's own local minimum, with the reactants or the products side by side, and their lowest form can lie well under it. A site alone was relaxed once from the clean stack's structure, with no search for lower forms. Against 10 measured activation energies of H₂'s reaction with dangling bonds and of the H's loss, with zero-point terms, HSE06 was 0.35 eV off on average (16% of their size). That missed our marks, but beat predicting no change between like cases. The others' mean misses were: HISS 0.36 eV (17%), r²SCAN 0.39 eV (18%). At the Si and Ge of a channel, its barriers counted from H₂ in the gas were on average 0.33 eV too low (21%), and its energies to free an H atom 0.48 eV too high (18%). Some of the measured barriers count from H₂ dissolved in the oxide, which could move that first error by 0.1 eV (6%) either way. Those are all in Si, SiGe, SiC or SiO₂, and no other material's, passivant's or step's energy was checked. For SiO₂ on Si(001) (model 2), the HSE06 barrier for holes from Si into amorphous SiO₂, as a mean over its interfaces, is 0.73 eV (16%) under the median of 4 laboratories' measurements. For SiO₂ on Si(001) (model 2), the HSE06 barrier for electrons from the valence edge of Si into amorphous SiO₂, as a mean over its interfaces, is 0.51 eV (12%) under the median of 2 laboratories' measurements. "], "members": [{"member": "H in a bond of the channel, with the charge +1", "note": "The step is Si–H + H in a bond of the channel → bare Si + H₂, in a cell of charge +1. In HSE06 the program warned that an end may lie above its minimum, which would make the barrier from it too low.", "HSE06": 0.46, "HISS": 0.6, "r²SCAN": 0.37}, {"member": "H in a bond of the channel, with the charge −1", "note": "The step is Si–H + H in a bond of the channel → bare Si + H₂, in a cell of charge −1. In HSE06 and r²SCAN H259 starts on Si169 alone, and not midway in a bond.", "HSE06": -0.02, "HISS": 0.0, "r²SCAN": -0.04}, {"member": "a proton on an anion", "note": "The step is Si–H + H on an anion → bare Si + H₂, in a cell of charge +1. In HSE06 and r²SCAN the end's H₂ is stretched, so it is bound to the site and not free.", "HSE06": 0.27, "HISS": 0.3, "r²SCAN": 0.21}], "agreement": {"margin": 0.05, "all methods": {"on_each_member's_sign": {"agree": 2, "disagree": 0, "too_close_to_tell": 1}, "on_each_pair's_order": {"agree": 3, "disagree": 0}}, "HISS against HSE06": {"on_each_member's_sign": {"agree": 2, "disagree": 0, "too_close_to_tell": 1}, "on_each_pair's_order": {"agree": 3, "disagree": 0}, "mean_difference": 0.0633, "mean_absolute_difference_as_percent_of_the_mean_size": 25.3, "mean_absolute_difference_in_changes_between_members_as_percent_of_their_mean_size": 25.0}, "r²SCAN against HSE06": {"on_each_member's_sign": {"agree": 2, "disagree": 0, "too_close_to_tell": 1}, "on_each_pair's_order": {"agree": 3, "disagree": 0}, "mean_difference": -0.0567, "mean_absolute_difference_as_percent_of_the_mean_size": 22.7, "mean_absolute_difference_in_changes_between_members_as_percent_of_their_mean_size": 14.6}}}]}